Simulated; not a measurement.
{"formula": "CaYCuTe3", "space_group": "P2_1/m", "property": "orbital make-up of the electronic states", "method": {"name": "r²SCAN+rVV10, with Löwdin's projections of the states", "program": "our DFT code", "known_error": "In our tests on 61 crystals, our DFT code and VASP agreed within 0.05 eV on a centre and 1 point on a share nine times in ten, but another choice of orbitals often changes a share by 10 to 60% of itself, and typically moves a centre by 0.1 eV, or by 0.3 for an early metal's d and 0.7 for a metal's p."}, "notes": ["Our DFT code projects the states on free atoms' orbitals, made orthogonal by Löwdin's method, and our own script averages over energy, so counts and shares are approximate.", "A shell's centre is the mean energy of the middle 80% of its filled states, over all its element's atoms, and its marks are the means around their 10% and 90% points. Its count includes its share of the bonds, so a formally empty shell has one too.", "Energies are from the valence-band top, and states are counted down to −12 eV, or −17 for Y 4d, Te 5s and Te 5p. A shell may have gaps between its marks, so its centre is a mean and needn't be a level. Weight in a distant band can pull a mark far out, and the centre too.", "The shares of the highest filled and the lowest empty state are means over any states that are degenerate with them. Those within 0.3 eV can differ, since a flatter band nearby can outweigh that state.", "The rest of the states lies in shells that aren't named, such as most elements' outer s, or in no orbital, as between the atoms. Most metals' empty p shells aren't projected on, so their neighbours' counts and shares take in part of that weight.", "The empty d shell of Ca is projected on for the shares, and not for the counts.", "The d shells of Ca and Y are wide enough to take in part of the neighbours' states, so their weight in the filled states can be too high.", "These states are calculated without spin–orbit coupling, which would split Te 5p.", "The remaining notes are on the crystal's structure and ground state.", "r²SCAN+rVV10 puts Cu's and Ag's filled d levels too high, so such a compound's gap is typically 0.6 to 1.1 eV too narrow, and can close."], "values": {"filled_shells": {"Y 4d": {"electrons_per_atom": 1.9, "centre_eV": null, "lower_mark_eV": null, "upper_mark_eV": -1.3}, "Cu 3d": {"electrons_per_atom": 9.8, "centre_eV": -2.35, "lower_mark_eV": -3.5, "upper_mark_eV": -1.2}, "Te 5s": {"electrons_per_atom": 1.8, "centre_eV": -11.18, "lower_mark_eV": -11.7, "upper_mark_eV": -9.5}, "Te 5p": {"electrons_per_atom": 4.9, "centre_eV": -2.74, "lower_mark_eV": -4.4, "upper_mark_eV": -1.0}}, "shares_within_0.3_eV_of_the_valence_band_top_percent": {"Te 5p": 59, "Cu 3d": 30, "Ca 3d": 5, "Y 4d": 4, "the rest": 2}, "shares_within_0.3_eV_of_the_conduction_band_bottom_percent": {"Y 4d": 66, "Ca 3d": 18, "Te 5p": 8, "Cu 3d": 1, "the rest": 7}, "shares_of_the_highest_filled_state_percent": {"Te 5p": 65, "Cu 3d": 28, "Ca 3d": 3, "Y 4d": 3, "the rest": 1}, "shares_of_the_lowest_empty_state_percent": {"Y 4d": 66, "Ca 3d": 20, "Te 5p": 5, "Cu 3d": 1, "the rest": 7}}, "structure": {"cell": {"a": 8.533, "b": 4.222, "c": 9.896, "beta": 102.46}, "sites": [["Ca", "2e", 0.1953, 0.25, 0.2737], ["Y", "2e", 0.6775, 0.25, 0.1677], ["Cu", "2e", 0.073, 0.25, 0.579], ["Te", "2e", 0.0748, 0.25, 0.8493], ["Te", "2e", 0.5844, 0.25, 0.8435], ["Te", "2e", 0.7567, 0.25, 0.4793]], "relaxed_in": "r²SCAN+rVV10", "starting_structure": "a calculated one from the Alexandria database"}, "ground_state": {"method": "r²SCAN+rVV10", "program": "our DFT code", "energy_above_hull_meV_per_atom": 18, "magnetic_order": "none"}, "notes_on_the_results": {"notes": ["Part of Y 4d lies far down, among the s bands, which pull its lower mark down to −9.6 eV, and can pull its centre too, which comes out at −3.26 eV, so neither is given as a value."]}, "run_times": {"this_property": ["Our DFT code, r²SCAN+rVV10 single point with density of states, 2 runs (12 atoms, 84 k-points, 546-point k-mesh for the density of states): 30 to 45 s each on 16 vCPUs (AMD EPYC).", "Of these, the runs added for the analysis of the shells (methods run: r²SCAN+rVV10) used 12 vCPU-minutes.", "Of these, the runs added for the analysis of the band edges (methods run: r²SCAN+rVV10) used 8.0 vCPU-minutes.", "A calculation may also rest on runs that weren't added for it."]}}